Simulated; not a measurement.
{"formula": "FeCo6Al5", "space_group": "Cmmm", "property": "orbital make-up of the electronic states", "method": {"name": "r²SCAN, with Löwdin's projections of the states", "program": "our DFT code", "known_error": "In our tests on 61 crystals, our DFT code and VASP agreed within 0.05 eV on a centre and 1 point on a share nine times in ten, but another choice of orbitals often changes a share by 10 to 60% of itself, and typically moves a centre by 0.1 eV, or by 0.3 for an early metal's d and 0.7 for a metal's p."}, "notes": ["Our DFT code projects the states on free atoms' orbitals, made orthogonal by Löwdin's method, and our own script averages over energy, so counts and shares are approximate.", "A shell's centre is the mean energy of the middle 80% of its filled states, over all its element's atoms, and its marks are the means around their 10% and 90% points. Its count includes its share of the bonds, so a formally empty shell has one too.", "Energies are from the Fermi level, and states are counted down to −12 eV, or −17 for Al 3p. A shell may have gaps between its marks, so its centre is a mean and needn't be a level. Weight in a distant band can pull a mark far out, and the centre too.", "Densities of states are of both spins, and are converged to about 5%, except beside narrow peaks and in dips. Those at the Fermi level are averaged over about 0.1 eV, so beside a steep edge they take in its tail.", "The rest of the states lies in shells that aren't named, such as most elements' outer s, or in no orbital, as between the atoms. Most metals' empty p shells aren't projected on, so their neighbours' counts and shares take in part of that weight.", "The remaining notes are on the crystal's structure and ground state.", "r²SCAN puts the magnetic metals Cr, Fe and Co too low in energy beside many of their compounds, so one that has been made can seem unstable, most of all where that element is among its competing phases.", "r²SCAN can give a metal moments that are too large, or that the real one lacks, and can choose the wrong order."], "structure": {"cell": {"a": 4.038, "b": 12.133, "c": 5.589}, "sites": [["Fe", "2a", 0, 0, 0], ["Co", "4l", 0, 0.5, 0.2484], ["Co", "8n", 0, 0.1655, 0.2492], ["Al", "2d", 0, 0, 0.5], ["Al", "4i", 0, 0.3335, 0], ["Al", "4j", 0, 0.3322, 0.5]], "relaxed_in": "r²SCAN", "starting_structure": "a calculated one from the Alexandria database"}, "values": {"filled_shells": {"Fe 3d": {"electrons_per_atom": 6.6, "centre_eV": -3.35, "lower_mark_eV": -5.1, "upper_mark_eV": -1.5}, "Co 3d": {"electrons_per_atom": 8.0, "centre_eV": -1.94, "lower_mark_eV": -3.9, "upper_mark_eV": -0.8}, "Al 3p": {"electrons_per_atom": 2.4, "centre_eV": -4.21, "lower_mark_eV": -8.0, "upper_mark_eV": -1.4}}, "states_at_the_fermi_level_per_eV_per_atom": 0.31, "mean_states_per_eV_per_atom_in_ranges_from_the_fermi_level": {"−1.5 to 0 eV": 1.25, "−0.3 to 0 eV": 0.31, "0 to 0.3 eV": 0.29, "0 to 1.5 eV": 0.45}, "shares_at_the_fermi_level_percent": {"Co 3d": 63, "Al 3p": 18, "Fe 3d": 6, "the rest": 13}, "states_at_the_fermi_level_per_eV_per_atom_of_its_element": {"Fe 3d": 0.22, "Co 3d": 0.39, "Al 3p": 0.13}}, "ground_state": {"method": "r²SCAN", "program": "our DFT code", "energy_above_hull_meV_per_atom": 31, "magnetic_order": "antiferromagnetic"}, "notes_on_the_results": {"notes": ["Within 1.5 eV of the Fermi level the density of states, per eV and atom and averaged over about 0.1 eV, is highest (2.36) at −1.35 eV. It stays above half of that from −2.38 to −0.78 eV. Within 1.5 eV of the Fermi level it is lowest (0.28) at +0.35 eV."]}, "run_times": {"this_property": ["Our DFT code, r²SCAN single point with density of states (24 atoms, 324 k-points, 1,734-point k-mesh for the density of states, spin-polarised): 3.7 min on 16 vCPUs (AMD EPYC)."]}}